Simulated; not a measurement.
{"formula": "CsSbH2Cl8", "space_group": "P-1", "property": "electric field gradients and quadrupole couplings", "method": {"name": "r²SCAN+rVV10", "program": "dft", "known_error": "In our tests on 74 crystals, 83 quadrupole couplings of various elements lay typically 10% from the measured ones, and within 25% four times in five, though small ones can be far off."}, "notes": ["The gradients are for atoms at rest. Vzz is the tensor's principal value of largest size. A coupling is the size of eQVzz/h, for the isotope's tabulated quadrupole moment Q (Stone, IAEA, INDC(NDS)-0833, 2021). A site's number counts its element's sites in the structure's order.", "Spin–orbit coupling is left out, which can move the gradients at and beside Sb. In our tests it moved some heavy elements' by next to nothing, and Bi's in Bi₂Se₃ by over half.", "Our tests had no ²H.", "The remaining notes are on the crystal's structure and ground state.", "The gap of a halide in r²SCAN+rVV10 is typically 25 to 35% too narrow, by our tests."], "caution": "Some of these results are doubtful; see the notes after them.", "structure": {"cell": {"a": 6.291, "b": 6.366, "c": 8.009, "alpha": 75.46, "beta": 82.4, "gamma": 81.78}, "sites": [["Cs", "1a", 0, 0, 0], ["Sb", "1g", 0, 0.5, 0.5], ["H", "2i", 0.3918, 0.1917, 0.2722], ["Cl", "2i", 0.1089, 0.5453, 0.7629], ["Cl", "2i", 0.2154, 0.1492, 0.5417], ["Cl", "2i", 0.3016, 0.6706, 0.3413], ["Cl", "2i", 0.4527, 0.2182, 0.1073]], "relaxed_in": "r²SCAN+rVV10", "starting_structure": "a calculated one from the Alexandria database"}, "values": {"sites": {"Cs": {"Vzz_1e21_V_per_m2": 2.43, "asymmetry": 0.67, "isotope": "133Cs", "quadrupole_coupling_size_MHz": 0.202, "highest_NQR_line_MHz": 0.041}, "Sb": {"Vzz_1e21_V_per_m2": 3.01, "asymmetry": 0.97, "isotope": "121Sb", "quadrupole_coupling_size_MHz": 39.5, "highest_NQR_line_MHz": 10.5}, "H": {"Vzz_1e21_V_per_m2": 2.26, "asymmetry": 0.01, "isotope": "2H", "quadrupole_coupling_size_MHz": 0.156, "highest_NQR_line_MHz": 0.117}, "Cl1": {"Vzz_1e21_V_per_m2": 24.6, "asymmetry": 0.08, "Vzz_axis": "towards a neighbouring Sb", "isotope": "35Cl", "quadrupole_coupling_size_MHz": 48.7, "highest_NQR_line_MHz": 24.4}, "Cl2": {"Vzz_1e21_V_per_m2": 22.9, "asymmetry": 0.25, "Vzz_axis": "towards a neighbouring Sb", "isotope": "35Cl", "quadrupole_coupling_size_MHz": 45.2, "highest_NQR_line_MHz": 22.9}, "Cl3": {"Vzz_1e21_V_per_m2": 25.8, "asymmetry": 0.04, "Vzz_axis": "towards a neighbouring Sb", "isotope": "35Cl", "quadrupole_coupling_size_MHz": 50.9, "highest_NQR_line_MHz": 25.5}, "Cl4": {"Vzz_1e21_V_per_m2": 29.2, "asymmetry": 0.08, "Vzz_axis": "towards a neighbouring H", "isotope": "35Cl", "quadrupole_coupling_size_MHz": 57.7, "highest_NQR_line_MHz": 28.9}}}, "ground_state": {"method": "r²SCAN+rVV10", "program": "dft", "energy_above_hull_meV_per_atom": 10, "magnetic_order": "none"}, "notes_on_the_results": {"notes": ["By Löwdin's projections, Cl1's p orbital along the axis of Vzz holds 1.51 electrons, and the two across it 1.93 each on average; Cl3's p orbital along the axis of Vzz holds 1.50 electrons, and the two across it 1.93 each on average; Cl4's p orbital along the axis of Vzz holds 1.39 electrons, and the two across it 1.95 each on average. These counts move charge from anions to cations, so they compare only between sites with like neighbours, and to about 0.03 electron. In our tests such counts followed large changes of a gradient, but not always those of about 10%.", "Where the asymmetry is near 1, Vzz's sign and axis say little."]}, "run_times": {"this_property": ["r²SCAN+rVV10 single point with electric field gradients (12 atoms, 144 k-points): 6 s on 16 vCPUs (AMD EPYC).", "r²SCAN+rVV10 single point (12 atoms, 144 k-points): 10 s on 16 vCPUs (AMD EPYC).", "Together these used 4.3 vCPU-minutes."]}}